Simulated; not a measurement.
{"formula": "Bi3ScSe6", "space_group": "P2_1/m", "property": "relaxed structure and formation energy", "method": {"name": "r²SCAN+rVV10", "program": "dft", "known_error": "On compounds with a large volume per atom in our tests, it missed measured formation enthalpies by 0.06 eV per atom and volumes by 1.7% on average. Its competing phases and elements may have used one too. Put on one zero, their energies agreed within 0.13 meV per atom in nine of ten, but about one magnetic run in fifty ended in another state."}, "notes": ["A learned potential took the relaxation's first steps, and DFT finished it. No distortion of lower symmetry was looked for, except any that an order of spins or orbitals brings, so the crystal may be unstable against one.", "The values with spin–orbit coupling rest on a further run, with no atom moved. All the others leave it out. In our tests on four compounds of Pb, formation energies lay 0.12 eV per atom below measured enthalpies on average without the coupling, and 0.03 below with it.", "The hull is built from a list of measured and predicted phases of these elements, in the same method. Most of those were relaxed by a learned potential and then loosely by DFT, which in a few left the potential's cell as it was.", "In our tests the cohesive energies of 22 transition metals missed by 0.4 eV per atom on average, and a compound carries its elements' errors in proportion.", "Without spin–orbit coupling, which lowers free atoms of Tl, Pb, Bi and Po, the cohesive energy is too high.", "A label such as Bi1 counts that element's sites, in the structure's order.", "Our list of phases has no other structure of this formula, so none was compared.", "Its band edges weren't searched for again with spin–orbit coupling, so its gap with that may be too wide. Its two gaps alone don't show whether spin–orbit coupling has inverted the bands.", "Without spin–orbit coupling, the gap in r²SCAN+rVV10 of a compound of Pb, Bi or Po can be far wider than the real one, as it is in PbTe and Bi₂Te₃.", "With spin–orbit coupling a gap in r²SCAN+rVV10 is usually too narrow, unless the bands are inverted, so it needn't be nearer the real one than the gap without."], "structure": {"cell": {"a": 11.998, "b": 4.002, "c": 11.853, "beta": 106.01}, "sites": [["Bi", "2e", 0.018, 0.25, 0.3062], ["Bi", "2e", 0.4102, 0.25, 0.8518], ["Bi", "2e", 0.6626, 0.25, 0.5791], ["Sc", "2e", 0.8193, 0.25, 0.9659], ["Se", "2e", 0.0402, 0.25, 0.9043], ["Se", "2e", 0.2102, 0.25, 0.2216], ["Se", "2e", 0.3768, 0.25, 0.0726], ["Se", "2e", 0.4082, 0.25, 0.5886], ["Se", "2e", 0.7534, 0.25, 0.1869], ["Se", "2e", 0.8786, 0.25, 0.5279]], "relaxed_in": "r²SCAN+rVV10", "before_relaxation": {"source": "a calculated one from the Alexandria database", "space_group": "P2_1/m", "cell": {"a": 12.083, "b": 4.062, "c": 12.138, "beta": 106.76}, "sites": [["Bi", "2e", 0.0213, 0.25, 0.2988], ["Bi", "2e", 0.408, 0.25, 0.852], ["Bi", "2e", 0.6631, 0.25, 0.5769], ["Sc", "2e", 0.8188, 0.25, 0.9651], ["Se", "2e", 0.0384, 0.25, 0.9077], ["Se", "2e", 0.2168, 0.25, 0.2195], ["Se", "2e", 0.38, 0.25, 0.0712], ["Se", "2e", 0.4092, 0.25, 0.5886], ["Se", "2e", 0.7571, 0.25, 0.1814], ["Se", "2e", 0.8828, 0.25, 0.5345]]}}, "values": {"formation_energy_eV_per_atom": -0.738, "energy_above_hull_meV_per_atom": 85, "cohesive_energy_eV_per_atom": 3.54, "band_gap_eV": 0.91, "gap_is_direct": false, "least_direct_gap_eV": 1.13, "density_g_per_cm3": 6.95, "volume_Å3_per_atom": 27.36, "magnetic_order": "none", "formation_energy_with_spin_orbit_eV_per_atom": -0.665, "band_gap_with_spin_orbit_eV": 0.35, "least_direct_gap_with_spin_orbit_eV": 0.57, "dimensions_of_bonding": 3, "is_polar": false, "nearest_neighbours_Å": {"Bi–Se": 2.75, "Sc–Se": 2.79}, "neighbours": {"Bi1": "7 Se at 2.76 to 3.48 Å", "Bi2": "6 Se (3 at 2.75 to 2.76 and 3 at 3.11 to 3.17 Å)", "Bi3": "6 Se at 2.78 to 3.15 Å [BiSe₆ octahedron, uneven bonds, angles 79 to 105°]", "Sc": "8 Se (2 at 2.79, 4 at 2.94 and 2 at 3.03 Å)", "Se1": "3 Sc (2 at 2.79 and 1 at 2.94 Å) and 2 Bi at 3.12 Å", "Se2 and Se3": "3 Bi (1 at 2.76 and 2 at 3.15 to 3.17 Å), 2 Sc at 2.94 to 3.03 Å and 1 Se at 3.01 Å", "Se4": "4 Bi (2 at 2.78, 1 at 3.09 and 1 at 3.11 Å)", "Se5": "3 Bi (2 at 2.75 and 1 at 3.10 Å) and 1 Sc at 2.94 Å", "Se6": "4 Bi (1 at 2.82, 2 at 2.84 and 1 at 3.48 Å)"}, "lowest_mixture_of_other_formulas": [{"formula": "Bi2Se3", "space_group": "R-3m", "share_of_atoms": 0.75, "formation_energy_eV_per_atom": -0.439, "structure_is_from": "the Materials Project"}, {"formula": "Sc2Se3", "space_group": "Fddd", "share_of_atoms": 0.25, "formation_energy_eV_per_atom": -1.976, "structure_is_from": "the Materials Project"}], "energy_above_that_mixture_meV_per_atom": 85}, "notes_on_the_results": {"notes": ["Through its 7 Se, Bi1 shares a face with 1 Sc, edges with 6 Bi and 2 Sc, and corners with 3 Bi and 2 Sc. Through its 6 Se, Bi2 shares edges with 4 Bi and 3 Sc, and corners with 5 Bi (Bi–Se–Bi 108 to 132°) and 2 Sc. Through its 6 Se, Bi3 shares edges with 6 Bi and 1 Sc, and corners with 4 Bi (Bi–Se–Bi 108 to 145°) and 2 Sc. Through its 8 Se, Sc shares faces with 1 Bi and 2 Sc, edges with 6 Bi and 2 Sc, and corners with 6 Bi.", "The formation energy is relative to rhombohedral Bi, hcp Sc (ferromagnetic in r²SCAN+rVV10, unlike the real metal; the moments lower that metal by about 40 meV per Sc atom) and trigonal Se.", "No moments survive from a start with parallel spins.", "The band gap is indirect, from the zone-boundary point k = (0, 0, 0.5) to the zone-boundary point k = (0.5, 0, 0). The least direct gap lies at a point near k = (0.5, 0.05, −0.5). Here k is in the reciprocal axes of the conventional cell."]}, "run_times": {"relaxation_and_ground_state": ["The learned potential PET-MAD, first guess at the structure, which DFT may not use (20 atoms): 10 s on 4 vCPUs (Intel Xeon).", "r²SCAN+rVV10 single point, 3 runs (20 atoms): from 18 s (15 k-points) to 59 s (80 k-points) on 4 vCPUs, summing to 96 s.", "r²SCAN+rVV10 relaxation (20 atoms, 18 k-points, 12 steps): 95 s on 4 vCPUs (Intel Xeon 6975P-C).", "r²SCAN+rVV10 single point with band energies, 2 runs (20 atoms, 18 k-points): 43 s (bands at 68 k-points) and 49 s (bands at 31 k-points) on 4 vCPUs.", "r²SCAN+rVV10 single point with band energies (20 atoms, 18 k-points, bands at 44 k-points): 3 s on one H100 GPU.", "r²SCAN+rVV10+SOC single point with band energies (20 atoms, 15 k-points, bands at 15 k-points): 1.8 min on 4 vCPUs (Intel Xeon 6975P-C).", "Together these used 27 vCPU-minutes and 3 s of an H100."]}}